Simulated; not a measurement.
{"formula": "KAgHfTe2Se", "space_group": "P2_1/m", "property": "point defect", "of": {"defect": "F on Te's site", "site": ["Te", "2e", 0.7803, 0.25, 0.0597]}, "method": {"name": "r²SCAN+rVV10 supercell at one k-point, searched from several starting structures in PBEsol, corrected for its size, and set against HSE06's band edges", "program": "VASP 6.6.1, with our DFT code for the band edges and the permittivity, and pydefect 0.10.1 for the correction"}, "notes": ["F₂ is taken as no richer than at 1000 K and 1 bar, and all else is at 0 K.", "Only the nearest neighbours are listed, so longer bonds may be left out.", "The remaining notes are on the crystal's structure and ground state.", "r²SCAN+rVV10 puts Cu's and Ag's filled d levels too high, so such a compound's gap is typically 0.6 to 1.1 eV too narrow, and can close."], "caution": "Some of these results are doubtful; see the notes after them.", "values": {"host_band_gap_eV": 0.62, "stable_charges": [1, -1], "transition_levels": [{"charges": "+1/-1", "above_valence_band_eV": 0.48, "below_conduction_band_eV": 0.15}], "formation_energy_with_fermi_level_at_valence_band_top_eV": {"+1": 1.23, "-1": 2.19}, "formation_energy_with_fermi_level_in_mid_gap_eV": 1.54, "growth_for_these_energies": {"favours_the_defect": "most", "chemical_potentials_from_elements_at_0_K_eV": {"F": -4.77, "Te": -0.65}, "in_equilibrium_with": ["elemental Ag", "solid KAgHfTe₃ from OQMD", "solid KHfSe₂F (structure by analogy)"]}}, "structure": {"cell": {"a": 8.557, "b": 4.096, "c": 10.297, "beta": 109.94}, "sites": [["K", "2e", 0.2404, 0.25, 0.2254], ["Ag", "2e", 0.4261, 0.25, 0.8989], ["Hf", "2e", 0.8219, 0.25, 0.3454], ["Te", "2e", 0.4067, 0.25, 0.6268], ["Te", "2e", 0.7803, 0.25, 0.0597], ["Se", "2e", 0.9594, 0.25, 0.627]], "relaxed_in": "r²SCAN+rVV10", "starting_structure": "a calculated one from the Open Quantum Materials Database"}, "ground_state": {"method": "r²SCAN+rVV10", "program": "our DFT code", "energy_above_hull_meV_per_atom": 0, "magnetic_order": "none"}, "notes_on_the_results": {"notes": ["Charges from +1 to −1 were calculated, in a supercell of 48 atoms whose images lie 10.9 Å apart. There, at one mean-value k-point, away from Γ, VASP relaxed twelve defect structures with PBEsol, and then, with r²SCAN+rVV10, the best at each charge that the defect held. A relaxation stops, often at its first step in the second functional, once it is predicted to gain under 4 meV more in the first or 8 meV in the second, and that gain is counted. One that runs out of steps may have up to 50 meV left. The size correction (after Kumagai and Oba) uses a static permittivity of 9 to 25 by axis, from our DFT code's perturbation theory with r²SCAN. That functional gives this crystal a direct gap of only 0.35 eV, so the permittivity is a rough one, from a coarse k-mesh that avoids the points of high symmetry. Of two sites it is on the one that is lowest at a charge of +1, by 0.48 eV in PBEsol. Its other charges were started only there, and on another site its levels may differ.", "Aligned by the mean electrostatic potential, HSE06's valence-band top lies 0.20 eV below r²SCAN+rVV10's, and its conduction-band bottom 0.16 eV above r²SCAN+rVV10's, whose gap is 0.27 eV with the supercell's settings. These values leave out spin–orbit coupling, which narrows the ground state's gap by 0.04 eV. Unless it is said below, a deep level stays put while those edges move, so its depth changes by that edge's shift.", "The level (+1/−1) takes more than one electron at once (negative U), and there the charge 0 lies 0.11 eV higher by a hydrogen-like estimate.", "At a charge of +1, it has 1 Hf at 1.93 Å, 2 Ag at 3.01 Å and 1 K at 3.76 Å, where Te had 3 Ag at 2.83 to 2.92 Å, 1 Hf at 2.84 Å and 3 K at 3.53 to 3.72 Å (of which 2 K are now 4.41 Å away and 1 Ag is now 3.54 Å away), and lies 1.0 Å off the site. At a charge of −1, it has 1 Hf at 1.98 Å and 1 K at 2.58 Å, where Te had 3 Ag at 2.83 to 2.92 Å, 1 Hf at 2.84 Å and 3 K at 3.53 to 3.72 Å (of which 2 K are now 4.24 to 4.26 Å away and 3 Ag are now 3.14 to 4.44 Å away), and lies 1.3 Å off the site."], "on_the_method": {"known_error": "Twenty donors' levels were 0.15 eV from measured ones on average, but the seven deeper than 0.1 eV were 0.4 off and the worst 1.4; formation energies were 0.5 eV off for Schottky and Frenkel pairs, nearly all in halides, and a like calculation of neutral oxygen vacancies was 0.8 eV off."}}, "run_times": {"this_property": ["Our DFT code, r²SCAN single point, 2 runs (12 atoms): 18 s (32 k-points) and 43 s (120 k-points) on 4 vCPUs (Intel Xeon).", "Our DFT code, r²SCAN single point with band energies, 2 runs (12 atoms, 72 k-points): 15 s (bands at 120 k-points) and 21 s (bands at 37 k-points) on 16 vCPUs.", "Our DFT code, r²SCAN single point with band energies (12 atoms, 70 k-points, bands at 4 k-points): 27 s on 4 vCPUs (Intel Xeon).", "Our DFT code, HSE06 single point with band energies, 2 runs (12 atoms, 48 k-points): 6.0 min (bands at 3 k-points) and 6.5 min (bands at 5 k-points) on 16 vCPUs (Intel Xeon).", "Our DFT code, HSE06 single point (12 atoms, 48 k-points): 2.9 min on 16 vCPUs (Intel Xeon).", "Our DFT code, r²SCAN DFPT permittivity and Born charges with their ground state (12 atoms, 30 k-points): 5.8 min on 16 vCPUs (Intel Xeon).", "Our DFT code, r²SCAN DFPT Γ-point phonons with their ground state (12 atoms, 30 k-points): 23 min on 16 vCPUs (Intel Xeon).", "pydefect, finite-size charge corrections, 11 runs: 2 to 3 s each on 4 vCPUs (Intel Xeon), summing to 24 s.", "Its runs, timed or not, include those on the perfect crystal, and any on an element, but not those behind its hull of competing phases."]}}